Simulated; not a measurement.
{"film": "amorphous SiOₓ with x = 1.5", "guest": "Rh", "method": "Plane-wave PAW DFT in our DFT code, at Γ, in fixed periodic cells with one added atom of the guest. Many starts were proposed by a learned potential, and r²SCAN found every structure here, with a cutoff of 330 eV, coarse grids and a held total spin. Energies are single points at those structures, with a free spin and the program's search for lower electronic states, in r²SCAN, r²SCAN+rVV10 and PBEsol at 570 eV, and in HSE06 and DD-PBE0 at 510 eV. (The cutoffs are smooth, and the program's warnings quote their upper ends, 10% higher.) Another method may prefer another site, spin or path than r²SCAN's. DD-PBE0 is PBE0 with 1/ε∞ of exact exchange, here 0.39. A full shell with a wide gap was tested for a magnetic state only in r²SCAN. There is no spin–orbit coupling, and no thermal or zero-point term. A cell's highest filled and lowest empty Kohn–Sham levels are given where they lie at the guest, shifted for its images, which can put them outside the gap.", "cells": "The film is modelled by 5 periodic cells, with no surface, which were chosen from 12 for a low energy and a wide gap. Each was built from chosen groups, with no dangling bond, by Wooten, Winer and Weaire's bond switching on our own rough springs, at a chosen 2.2 g/cm³, so its chemistry is assumed, and a deposited film has more defects. The learned potential PET-MAD-S 1.6 then relaxed each, with or without a brief anneal, and kept whichever of 60 or more local disturbances lowered it, and r²SCAN+rVV10 relaxed it to zero stress. This record uses 2 of them.", "check_against_measurements": "We found no measured energy of solution or charge level to check these against. Ten ions' bonds in silica, two silicate glasses and As₂Se₃ were a mean of 3.7% from those in X-ray absorption, and mostly too long, which missed our mark of 3%. The measured ions have compensating charges nearby, which these lack, and six are in a glass of another composition.", "known_errors": "Cells scatter by a median 0.14 eV, and in 10 trials another seed's first search moved the stablest energy by a mean of 0.15 eV (each about 6% of a typical one), and at worst by 0.65 eV. In cells four times as large, 9 energies at charge +1 moved by a mean of 0.02 eV (about 1%), 16 at +2 by 0.10 eV (2%), and 10 at higher charges by 0.25 eV (5%), and at worst by 0.53 eV. About a tenth of charged sites have a potential that is centred away from the guest, and can be further off. VASP's r²SCAN, at the same structures, differed from 21 energies of solution by a mean of 0.04 eV (1.5%). A search twice as hard found a site over 0.1 eV lower for 16 of 81 charges, and ended that much higher for 3. Real films have rarer and deeper sites, and other defects, than a few small cells do, and their density may differ.", "film_alone": {"atoms_in_a_cell": {"Si": 44, "O": 66}, "density_g_per_cm3": 2.22, "r²SCAN_permittivity_at_Γ_as_a_median_of_three_cells": {"static": 4.45, "optical": 2.58}, "gap_at_Γ_eV": {"r²SCAN": 3.25, "r²SCAN+rVV10": 3.2, "PBEsol": 2.83, "HSE06": 4.02, "DD-PBE0": 5.84}}, "definitions": "An energy of solution is that of moving one atom from its own crystal (fcc Rh, relaxed in each semilocal method on a dense mesh), or from the vacuum, to the lowest site found in a cell. Any electrons go to or from the middle of that method's gap. A real contact sets another Fermi level, and each eV higher adds the charge × 1 eV, so a negative energy needn't mean that the metal dissolves. A charge is the whole cell's, and needn't be the guest's oxidation state. Its images are corrected by Kumagai and Oba's scheme. Charges from −1 to +3 were tried. A learned potential relaxed over 100 starts in a cell, in its voids and its bonds, and at each charge r²SCAN relaxed the lowest few and some others. In cell 1 r²SCAN also started from low sites found there for Tl. The guest replaces no atom, so a slow reaction with the film could end lower. A charge has values only if r²SCAN leaves no loose electron, hole or spin in the film in at least half of the cells, though the film's own bonds may take up or give a pair of electrons. A level under 0 or over the gap lies in a band. Two of the film's atoms count as bonded up to 0.33 Å over their covalent radii's sum, unless both are Si, Ge, B or P and they share two or more N, O or C neighbours. A bond is listed as broken or made only if their distance also changes by over 0.5 Å, and a metal's contacts with metals, Si or Ge aren't listed.", "stablest_charge_at_mid-gap": {"r²SCAN": "0", "r²SCAN+rVV10": "0", "PBEsol": "−1", "HSE06": "0"}, "references'_moments_μB": {"the_free_atom": 3.0}, "mean_charge_levels_over_the_valence_edge_eV": {"r²SCAN": {"+2/+1": -0.48, "0/−1": 1.63}, "r²SCAN+rVV10": {"+2/+1": -0.49, "+1/0": 1.19, "0/−1": 1.64}, "PBEsol": {"+3/+2": -1.58, "+2/+1": -0.67, "+1/0": 1.14, "0/−1": 1.37}, "HSE06": {"+3/+2": -1.01, "+2/+1": -0.17, "+1/0": 1.87, "0/−1": 2.04}, "DD-PBE0": {"+3/+2": -0.08, "+2/+1": 0.72, "+1/0": 2.95, "0/−1": 3.08}}, "methods_agree_on": {"the_stablest_charge": false, "the_sign_from_its_crystal": true, "the_sign_from_the_free_atom": true}, "by_charge": {"0": {"r²SCAN_lowest_sites": {"cell 1": {"film's_bonds_changed": {"broken": {"Si–Si": 2, "Si–O": 1}, "made": {"Si–O": 2}}, "cell's_moment_μB": 1.0, "guest's_Hirshfeld_moment_μB": 0.37, "highest_filled_level": {"over_the_film's_valence_edge_eV": 1.63, "share_on_the_guest": 0.34}, "lowest_empty_level": {"over_the_film's_valence_edge_eV": 2.41, "share_on_the_guest": 0.33}}, "cell 2": {"from_its_crystal_eV": 1.06, "film's_bonds_changed": {"broken": {"Si–Si": 2}}, "neighbours_Å": "Si 2.18, Si 2.23, Si 2.36, O 2.55, Si 2.73", "cell's_moment_μB": 1.0, "guest's_Hirshfeld_moment_μB": 0.25, "highest_filled_level": {"over_the_film's_valence_edge_eV": 0.59, "share_on_the_guest": 0.24}, "lowest_empty_level": {"over_the_film's_valence_edge_eV": 1.71, "share_on_the_guest": 0.28}}}}, "+2": {"r²SCAN_lowest_sites": {"cell 1": {"charge_correction_in_that_eV": 1.27, "film's_bonds_changed": {"broken": {"Si–Si": 3, "Si–O": 1}, "made": {"Si–O": 3}}, "neighbours_Å": "Si 2.21, O 2.32, Si 2.33, Si 2.34, Si 2.43", "cell's_moment_μB": 1.0, "guest's_Hirshfeld_moment_μB": 0.28, "highest_filled_level": {"over_the_film's_valence_edge_eV": -1.28, "share_on_the_guest": 0.26}, "lowest_empty_level": {"over_the_film's_valence_edge_eV": -0.45, "share_on_the_guest": 0.28}}, "cell 2": {"from_its_crystal_eV": 4.09, "charge_correction_in_that_eV": 0.91, "film's_bonds_changed": {"broken": {"Si–Si": 1}}, "neighbours_Å": "Si 2.18, Si 2.19, Si 2.21, Si 2.39, Si 2.63", "cell's_moment_μB": 1.0}}}}, "doubts": ["Some of these results are doubtful; see the notes after them."], "notes_on_the_results": {"doubts": ["No lower charge than the stablest was tried.", "At charge 0 in cell 1, the film ends 0.16 eV lower in r²SCAN once the guest is taken out again, and that gain isn't counted.", "At charge +1 in cell 1, the film ends 0.16 eV lower in r²SCAN once the guest is taken out again, and that gain isn't counted.", "At charge +2 in cell 1, the film ends 0.16 eV lower in r²SCAN once the guest is taken out again, and that gain isn't counted.", "At charge +2 in cell 2, in r²SCAN, r²SCAN+rVV10, PBEsol, HSE06 and DD-PBE0, a hole lies in the film, or in a new bond between its anions.", "At charge +3 in cell 1, the film ends 0.16 eV lower in r²SCAN once the guest is taken out again, and that gain isn't counted."]}, "run_times": ["the guest's starting places, by geometry alone, 2 runs: 10 to 11 s each on 4 vCPUs (AMD EPYC).", "relaxations with a learned potential, and not DFT, 20 runs (111 atoms): 6 to 24 s each on one shared H100.", "relaxations at each charge, in r²SCAN at the searches' cutoff, in our DFT code, 2 runs (111 atoms): 224 to 240 s each on one H100.", "relaxations at each charge, in r²SCAN at the searches' cutoff, in our DFT code, 5 runs (111 atoms): 471 to 1,265 s each on 4 vCPUs (AMD EPYC 9755).", "single points in r²SCAN, then r²SCAN+rVV10, then PBEsol, with the search for lower states, in our DFT code, 12 runs (110 to 111 atoms): 56 to 562 s each on 8 vCPUs (AMD EPYC, AMD EPYC 9755, Intel Xeon).", "single points in HSE06, then DD-PBE0, with the search for lower states, in our DFT code, 2 runs (110 atoms): 13 to 14 s each on one H200.", "relaxations of the film with the guest taken out, in r²SCAN at the searches' cutoff, in our DFT code, 2 runs (110 atoms): 340 to 1,644 s each on 4 vCPUs (AMD EPYC 9755, Intel Xeon).", "single points in r²SCAN, with the search for lower states, in our DFT code (110 atoms): 356 s on 8 vCPUs (Intel Xeon).", "single points in HSE06, then DD-PBE0, with the search for lower states, in our DFT code, 10 runs (111 atoms): 24 to 38 s each on one H100.", "the free atom in r²SCAN, in our DFT code (1 atoms): 34 s on 8 vCPUs (AMD EPYC).", "the free atom in r²SCAN+rVV10, in our DFT code (1 atoms): 91 s on 8 vCPUs (Intel Xeon).", "the free atom in PBEsol, in our DFT code (1 atoms): 21 s on 8 vCPUs (AMD EPYC).", "the free atom in HSE06, in our DFT code (1 atoms): 59 s on 8 vCPUs (Intel Xeon).", "the free atom in DD-PBE0, in our DFT code (1 atoms): 74 s on 8 vCPUs (AMD EPYC).", "the guest's own crystal, relaxed in r²SCAN, in our DFT code (1 atoms): 12 s on 8 vCPUs (AMD EPYC).", "the guest's own crystal, relaxed in r²SCAN+rVV10, in our DFT code (1 atoms): 25 s on 8 vCPUs (Intel Xeon).", "the guest's own crystal, relaxed in PBEsol, in our DFT code (1 atoms): 13 s on 8 vCPUs (AMD EPYC)."]}